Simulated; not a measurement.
{"property": "segregation of a dopant, solute or vacancy to a planar fault", "host": "Re", "host_structure": "hcp", "fault": "I2 stacking fault on (0 0 0 1)", "guest": "In on a site of Re", "series": ["Guests on sites of Re at the I2 stacking fault on (0 0 0 1) in hcp Re"], "definition": "A segregation energy is that of the cell with the guest at a site, less that with it at the reference, 12.3 Å from the fault's middle. A negative one means that the fault binds the guest.", "method": "r²SCAN, with plane waves and PAW, in a fixed periodic cell of 144 sites, in which the faults lie 27 Å apart and the guest 9.6 Å from its images. The learned potential PET-MAD, which knows no charge, relaxed 15 starts, with the guest or its neighbours pushed off each site. r²SCAN relaxed every atom, from each ideal site, keeping each start's symmetry. The plane waves faded out smoothly about a cutoff of 420 eV, with Gaussian smearing of 0.2 eV, and energies are taken to zero width. It was relaxed on 4×4×1 k-points, and its energy is on 7×7×2. The DFT code's search for lower electronic states ran on each final structure, on the coarser mesh, and included magnetic ones. PBEsol and RPBE repeated the main sites as single points on r²SCAN's structures, at 330 and 330 eV. The structures were scaled by 0.997 for PBEsol and 1.009 for RPBE, which brings the pure host to that functional's own volume. There is no spin–orbit coupling, and no vibration or temperature. Neighbours are listed out to 3.34 Å, or to 1.22 times the nearest one's distance if that is more.", "known_errors": "No segregation energy has been checked directly. The changes that they imply in an intrinsic fault's energy missed their check against four measured alloys of Cu and Ag, with 5 to 10% of solute: all fell, as measured, but the median error was 75% (8 mJ/m²), and the three of Cu fell too far. Wider or longer cells, or denser k-meshes, moved the energies of ten substitutional solutes in nonmagnetic elemental metals by 0.005 eV (5%) on average, and at most by 0.02. Larger cells weren't tried in compounds. A search with three times the starts and no symmetry changed one of 13 cases drawn at random, none of them an interstitial, by over 0.01 eV. That was Ni in TiN, by 0.06, which can leave its site in several directions. A metal's expansion is an estimate, corrected by the finer mesh's stress and a guessed stiffness, and can differ by 0.05 Å from its relaxed structure's.", "doubts": ["Some of these results are doubtful; see the notes after them."], "segregation_energy_on_the_site_nearest_the_fault's_middle_eV": {"r2SCAN": -0.086, "PBEsol": -0.049, "RPBE": -0.101}, "agreement": "The methods agree on the sign. They span 0.052, or 66% of their mean size.", "lowest_site_near_the_fault": {"height_ang": -3.36, "segregation_energy_eV": {"r2SCAN": -0.087, "PBEsol": -0.074, "RPBE": -0.092}}, "sites": [{"height_ang": -1.11, "segregation_energy_eV": {"r2SCAN": -0.086, "PBEsol": -0.049, "RPBE": -0.101}, "r2SCAN": {"without_the_guest": {"stacking": "cubic", "neighbours_ang": "3 Re at 2.731, 9 Re at 2.759", "bader_charge_e": -0.03}, "neighbours_ang": "4 Re at 2.840, 6 Re at 2.844, 2 Re at 2.849", "move_off_the_site_ang": 0.03, "bader_charge_e": 0.42, "segregation_on_the_coarser_mesh_eV": -0.055}}, {"height_ang": -3.36, "segregation_energy_eV": {"r2SCAN": -0.087, "PBEsol": -0.074, "RPBE": -0.092}, "r2SCAN": {"without_the_guest": {"stacking": "hexagonal", "neighbours_ang": "3 Re at 2.728, 9 Re at 2.759", "bader_charge_e": 0.03}, "neighbours_ang": "6 Re at 2.814, 6 Re at 2.825", "move_off_the_site_ang": 0.04, "bader_charge_e": 0.37, "segregation_on_the_coarser_mesh_eV": -0.045}}, {"height_ang": -5.58, "segregation_energy_eV": {"r2SCAN": 0.092}, "r2SCAN": {"without_the_guest": {"stacking": "hexagonal", "neighbours_ang": "3 Re at 2.728, 3 Re at 2.749, 6 Re at 2.759", "bader_charge_e": 0.0}, "neighbours_ang": "4 Re at 2.802, 2 Re at 2.807, 6 Re at 2.813", "move_off_the_site_ang": 0.02, "bader_charge_e": 0.33, "segregation_on_the_coarser_mesh_eV": 0.124}}, {"height_ang": -10.04, "segregation_energy_eV": {"r2SCAN": 0.03}, "r2SCAN": {"without_the_guest": {"stacking": "hexagonal", "neighbours_ang": "3 Re at 2.735, 3 Re at 2.747, 6 Re at 2.759", "bader_charge_e": 0.0}, "neighbours_ang": "4 Re at 2.805, 8 Re at 2.810", "move_off_the_site_ang": 0.01, "bader_charge_e": 0.32, "segregation_on_the_coarser_mesh_eV": 0.048}}, {"height_ang": -12.28, "role": "the reference", "stands_at_eV": 0.0, "r2SCAN": {"without_the_guest": {"stacking": "hexagonal", "neighbours_ang": "3 Re at 2.735, 3 Re at 2.747, 6 Re at 2.759", "bader_charge_e": 0.0}, "neighbours_ang": "4 Re at 2.805, 8 Re at 2.810", "move_off_the_site_ang": 0.01, "bader_charge_e": 0.32}}], "change_in_the_fault's_energy_for_each_percent_of_those_sites_mJ_per_m2": {"about": "It's an estimate for dilute guests spread at random, with no segregation. One part sums the energies on the 6 atomic planes of Re nearest the fault, and is uncertain by about 4.4, from the reference alone. The other is from the clean fault's energies in the DFT code under biaxial strains of ±2%, as each per cent changes the lattice by +0.094%, taken as alike along all axes.", "r2SCAN": -4.2, "its_parts": {"from_the_sites": -3.9, "from_the_lattice": -0.3}}, "relaxation_volume_at_the_reference_from_the_cell's_pressure_r2SCAN_ang3": 4.1, "clean_fault_r2SCAN": {"energy_mJ_per_m2": 201, "expansion_along_the_normal_ang": 0.01, "volume_for_each_site_ang3": 14.71}, "perfect_crystal_r2SCAN": {"space_group": "P6_3/mmc (194)", "unstrained_cell_to_which_the_indices_refer": {"a_ang": 2.759, "b_ang": 2.759, "c_ang": 4.461, "alpha": 90.0, "beta": 90.0, "gamma": 120.0}, "bulk_modulus_at_fixed_shape_and_sites_GPa": 387}, "structures_r2SCAN": {"about": "The atoms are those nearest the guest, in Å from it, with z along the fault's normal.", "cell_ang": [[8.276, -4.778, 0.0], [0.0, 9.557, 0.0], [-1.379, -0.796, 26.776]], "at_a_height_of_-1.11_ang": ["In 0.000 0.000 0.000", "Re -0.003 -1.659 2.302", "Re -1.439 0.827 2.302", "Re -1.387 -0.801 -2.348", "Re 1.436 0.829 2.307", "Re 0.001 1.601 -2.349", "Re 1.387 -0.800 -2.349", "Re 1.418 -2.465 -0.054", "Re -1.426 2.460 -0.054", "Re 1.422 2.463 -0.058", "Re 2.844 0.000 -0.058", "Re -1.425 -2.466 -0.055", "Re -2.848 -0.001 -0.055", "Re 2.721 -1.571 2.171", "Re 0.000 3.142 2.171", "Re -2.724 -1.573 2.170", "Re 0.001 -3.178 -2.268", "Re -2.752 1.589 -2.268", "Re 2.754 1.590 -2.274", "Re -0.002 -0.001 -4.564", "Re -1.383 -0.798 4.446", "Re -0.006 1.589 4.455", "Re 1.373 -0.799 4.455", "Re 4.124 2.381 0.002", "Re -0.002 -4.769 0.000", "Re -4.131 2.383 0.000", "Re 1.380 -4.016 2.209", "Re -2.788 3.203 2.209", "Re -1.385 -4.018 2.208", "Re -4.172 0.810 2.208"], "at_the_reference": ["In 0.000 0.000 0.000", "Re 1.395 0.805 2.295", "Re -0.006 -1.616 2.293", "Re -1.403 0.803 2.293", "Re 1.390 0.802 -2.303", "Re -0.006 -1.611 -2.302", "Re -1.398 0.800 -2.302", "Re -1.373 -2.451 -0.014", "Re 1.374 -2.451 -0.015", "Re -2.809 0.037 -0.014", "Re -1.436 2.415 -0.015", "Re 1.438 2.415 -0.014", "Re 2.810 0.038 -0.014", "Re 2.753 -1.596 2.206", "Re -0.006 3.182 2.206", "Re -2.766 -1.597 2.211", "Re 2.755 -1.597 -2.224", "Re -0.005 3.184 -2.224", "Re -2.768 -1.598 -2.229", "Re -0.004 -0.002 4.511", "Re -0.002 -0.001 -4.551", "Re -4.107 -2.371 -0.005", "Re 0.000 4.745 -0.006", "Re 4.109 -2.372 -0.006", "Re 1.375 -3.995 2.235", "Re -2.772 3.188 2.235", "Re 2.763 3.188 -2.247", "Re 4.142 0.799 -2.247", "Re -1.385 -3.996 2.233", "Re -4.153 0.799 2.233"]}, "notes_on_the_results": {"doubts": ["The two farthest sites differ by 0.030 eV, or 33% of the largest energy near the fault, so the reference is that uncertain."]}, "run_times": ["r²SCAN relaxation of the perfect crystal, in the DFT code (2 atoms): 23 s on 8 vCPUs (AMD EPYC).", "r²SCAN relaxation of a fault, with single points of it and of the perfect crystal, in the DFT code (12 atoms): 305 s on 16 vCPUs (AMD EPYC).", "a search of a guest's sites and forms on the learned potential PET-MAD (144 atoms): 53 s on 16 vCPUs (Intel Xeon).", "r²SCAN runs of the wide cell without a guest, in the DFT code, 2 runs (144 atoms): 195 to 672 s each on 16 vCPUs (AMD EPYC).", "r²SCAN relaxation and single point of a guest at one site, in the DFT code, 5 runs (144 atoms): 2,627 to 5,039 s each on 16 vCPUs (AMD EPYC, Intel Xeon).", "PBEsol search for the perfect crystal's volume, in the DFT code (2 atoms): 11 s on 8 vCPUs (AMD EPYC).", "PBEsol single points on r²SCAN's structures, in the DFT code, 3 runs (144 atoms): 610 to 2,549 s each on 16 vCPUs (AMD EPYC, Intel Xeon).", "RPBE search for the perfect crystal's volume, in the DFT code (2 atoms): 14 s on 8 vCPUs (AMD EPYC).", "RPBE single points on r²SCAN's structures, in the DFT code, 3 runs (144 atoms): 954 to 1,480 s each on 16 vCPUs (AMD EPYC, AMD EPYC 9755, Intel Xeon)."]}